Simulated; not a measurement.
{"formula": "LiSrNiF6", "space_group": "P-31c", "property": "band gap and magnetic moments under pressure", "method": {"name": "r²SCAN+U (U = 2.4 eV on Ni), from cells of slightly less and more volume with the shape and atoms relaxed, at 0 K", "program": "dft", "known_error": "In our tests of r²SCAN on nine mostly stiff crystals without moments, the gap's dE/d ln V was on average 1.0 eV from the measured one and its dE/dP 7 meV per GPa, though a soft crystal's error per GPa can be many times that, and those tests say nothing of a magnet's slopes."}, "notes": ["The remaining notes are on the crystal's structure and ground state.", "In our tests on five chlorides and bromides, the gap in r²SCAN with a U was up to 1.5 eV too narrow. We have tested no fluoride, whose gap may be several eV too narrow.", "r²SCAN+U can choose the wrong magnetic order, or give one to a crystal that really has none."], "caution": "Some of these results are doubtful; see the notes after them.", "values": {"gap_slope_with_pressure_meV_per_GPa": -9.6, "gap_slope_with_log_volume_eV": 0.6, "least_direct_gap_slope_with_log_volume_eV": 0.64, "log_moment_slope_with_log_volume": 0.01, "hydrostatic_bulk_modulus_GPa": 62.5}, "structure": {"cell": {"a": 5.15, "c": 10.383}, "sites": [["Li", "2c", "1/3", "2/3", 0.25], ["Sr", "2b", 0, 0, 0], ["Ni", "2d", "2/3", "1/3", 0.25], ["F", "12i", 0.0171, 0.3755, 0.6466]], "relaxed_in": "r²SCAN+U (U = 2.4 eV on Ni)", "starting_structure": "a calculated one from the Materials Project"}, "ground_state": {"method": "r²SCAN+U", "program": "dft", "energy_above_hull_meV_per_atom": 27, "band_gap_eV": 1.94, "magnetic_order": "antiferromagnetic", "kind_of_order_is_decided_in_this_method": false}, "notes_on_the_results": {"notes": ["With 2% less and more volume (steps of 0.02 in ln V), and the shape and atoms relaxed, in the same magnetic order, the pressure changes by +1.31 and −1.19 GPa, which is a bulk modulus of 62.5 GPa. Each 1% of volume changes a by 0.35% and c by 0.30%.", "The r²SCAN+U gap changes by −12 meV when squeezed and by +12 meV when stretched, so dE/d ln V is 0.60 eV and dE/dP is −9.6 meV per GPa.", "The least direct gap changes by −13 meV when squeezed and by +12 meV when stretched, so its dE/d ln V is 0.64 eV and its dE/dP is −10.2 meV per GPa.", "The integral of the spin density's size, which is 0.34 μB per atom, changes by −0.03% when squeezed and by +0.03% when stretched, so d ln m/d ln V is 0.01.", "A slope of under 1 eV in the volume is within the method's error, so even its sign is unsure.", "The remaining notes are on the crystal's structure and ground state.", "Another structure of this formula, one from the Materials Project in space group Cc, which starts out like the crystal and relaxes to a lower minimum that is 2% smaller in volume, lies 12 meV per atom below the crystal.", "The magnetic order is undecided, since the lowest states are too close to rank with confidence.", "The gap depends on the order: in r²SCAN+U and on the same k-points, another state, with a net moment of 3.0 μB per formula unit, has a gap that is 0.07 eV narrower."]}, "run_times": {"this_property": ["r²SCAN+U relaxation in a fixed cell, 5 runs (18 atoms, 196 k-points, spin-polarised): from 19 s (1 step) to 48 s (4 steps) on 16 vCPUs (AMD EPYC), summing to 2.7 min.", "r²SCAN+U single point with band energies, 3 runs (18 atoms, 196 k-points, bands at 31 k-points, spin-polarised): 23 to 27 s each on 16 vCPUs (AMD EPYC), summing to 76 s.", "Together these used 63 vCPU-minutes."]}}